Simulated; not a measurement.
{"formula": "CaSn2F6", "space_group": "C2/c", "property": "lattice thermal conductivity", "of": {"temperature_K": 300}, "method": {"name": "the phonons' Boltzmann equation with three-phonon, four-phonon and isotope scattering, and wave-like tunnelling between branches, on forces from r²SCAN", "program": "The DFT code, phono3py 4.13 and FourPhonon 1.3, with our own scripts for the force constants", "known_error": "In our test of r²SCAN near 300 K on 7 crystals with such strongly damped phonons, it was typically a factor of 1.4 from the measured value, and mostly too low."}, "notes": ["The crystal is taken as perfectly ordered, and any mixing of its elements on one kind of site, as in a solid solution, would usually lower the conductivity, and greatly if their masses differ widely.", "The conductivity is a mean over directions, for the perfect lattice as it is at 0 K, whether or not that survives to this temperature.", "The force constants were fitted to the forces in 78 randomly displaced supercells, with Born charges found by perturbation theory with r²SCAN.", "The strongest bonds set the cubic forces' share, which says little of a loosely held atom.", "The carriers' medians are weighted by the heat that each mode carries, and that of the free path needn't be the product of the other two. These medians follow whichever modes still carry the heat, so more scattering can raise them.", "Branches are counted from the lowest at each wavevector.", "The phonons' mesh has 450 wavevectors, and a listed mode's share of the heat is that of all its equivalent wavevectors together. The modes nearest Γ also stand for the longer waves that the mesh misses, so their shares, and those of the lowest frequencies, depend on the mesh.", "Tunnelling between branches is in the conductivity, and is left out of the shares of the heat and of the medians.", "An element's sites are numbered in the order in which the structure lists them.", "Wavevectors q are in the reciprocal axes of the conventional cell.", "The values leave out spin–orbit coupling.", "The remaining notes are on the crystal's structure and ground state.", "The gap of a halide in r²SCAN is typically 25 to 35% too narrow, by our tests."], "caution": "Some of these results are doubtful; see the notes after them.", "structure": {"cell": {"a": 9.589, "b": 11.355, "c": 5.37, "beta": 103.34}, "sites": [["Ca", "4e", 0, 0.1215, 0.25], ["Sn", "8f", 0.1749, 0.3873, 0.1035], ["F", "8f", 0.1268, 0.3023, 0.4141], ["F", "8f", 0.14, 0.0409, 0.6177], ["F", "8f", 0.1357, 0.1971, -0.0191]], "relaxed_in": "r²SCAN", "starting_structure": "a calculated one from the Alexandria database"}, "values": {"conductivity_W_per_m_K": 1.3, "conductivity_by_axis_W_per_m_K": {"a": 1.4, "b": 1.2, "c": 1.4}, "principal_conductivities_W_per_m_K": [1.2, 1.2, 1.6], "isotopically_pure_conductivity_W_per_m_K": 1.3, "conductivity_in_100_nm_grains_W_per_m_K": 1.2, "conductivity_by_axis_within_one_100_nm_grain_W_per_m_K": {"a": 1.3, "b": 1.1, "c": 1.3}, "frequency_below_which_heat_is_carried_in_100_nm_grains_cm-1": {"50%": 41, "90%": 179}, "percent_of_heat_by_the_lowest_three_branches_in_100_nm_grains": 67, "lattice_thermal_diffusivity_mm2_per_s": 0.56, "isochoric_heat_capacity_MJ_per_m3_K": 2.34, "heat_carriers": {"median_free_path_nm": 9.3, "median_speed_km_per_s": 1.7, "median_lifetime_ps": 5.0, "percent_of_heat_capacity_that_carries_half_the_heat": 0.92}, "frequency_below_which_heat_is_carried_cm-1": {"50%": 36, "90%": 158}, "percent_of_heat_by_frequency_cm-1": {"0 to 50": 68, "50 to 100": 18, "100 to 150": 4, "150 to 200": 3, "200 to 250": 2, "250 to 300": 2, "over 300": 4}, "percent_of_heat_by_branch": {"1": 20, "2": 24, "3": 28, "4": 4, "5": 2, "6": 1, "7 to 54": 21}, "modes_that_carry_the_most_heat": [{"branch": 3, "at": "q = (0, 0, 1/9)", "equivalent_wavevectors": 2, "frequency_cm-1": 19, "speed_km_per_s": 2.8, "lifetime_ps": 30, "percent_of_heat": 3.4}, {"branch": 3, "at": "q = (0, 1/5, 0)", "equivalent_wavevectors": 2, "frequency_cm-1": 22, "speed_km_per_s": 3.7, "lifetime_ps": 17, "percent_of_heat": 2.8}, {"branch": 3, "at": "q = (0, 1/5, 1/9)", "equivalent_wavevectors": 4, "frequency_cm-1": 29, "speed_km_per_s": 3.4, "lifetime_ps": 10, "percent_of_heat": 2.7}, {"branch": 3, "at": "q = (1/5, 0, 0)", "equivalent_wavevectors": 2, "frequency_cm-1": 23, "speed_km_per_s": 3.4, "lifetime_ps": 12, "percent_of_heat": 2.1}, {"branch": 2, "at": "q = (1/5, 1/5, 0)", "equivalent_wavevectors": 4, "frequency_cm-1": 18, "speed_km_per_s": 2.0, "lifetime_ps": 18, "percent_of_heat": 1.8}, {"branch": 3, "at": "q = (1/5, 1/5, 0)", "equivalent_wavevectors": 4, "frequency_cm-1": 33, "speed_km_per_s": 3.5, "lifetime_ps": 5.8, "percent_of_heat": 1.8}, {"branch": 3, "at": "q = (1/5, 0, −1/9)", "equivalent_wavevectors": 2, "frequency_cm-1": 32, "speed_km_per_s": 3.4, "lifetime_ps": 9.9, "percent_of_heat": 1.7}, {"branch": 2, "at": "q = (0, 0, 1/9)", "equivalent_wavevectors": 2, "frequency_cm-1": 12, "speed_km_per_s": 2.0, "lifetime_ps": 28, "percent_of_heat": 1.7}], "heat_capacity_weighted_anharmonic_linewidth_percent_of_frequency": 7.5, "cubic_forces_at_classical_thermal_displacements_percent_of_harmonic": 22, "four_phonon_percent_of_heat_carrying_phonons_scattering": 11, "tunnelling_percent_of_conductivity": 35}, "ground_state": {"method": "r²SCAN", "program": "dft", "energy_above_hull_meV_per_atom": 47, "magnetic_order": "none"}, "notes_on_the_results": {"notes": ["The direction of the lowest principal value lies 33° from the normal to b and c.", "The conductivity would be 9% higher without four-phonon scattering, and unchanged in the relaxation-time approximation.", "Our own correction for the longest sound waves, which phono3py's mesh samples poorly, gives 9% of the conductivity.", "The grains' walls are taken to scatter every phonon. The conductivity in grains includes 0.46 W/(m K) of tunnelling, which was calculated again with the walls' scattering added to the modes' widths. The values by axis within one grain include tunnelling.", "Tunnelling isn't calculated again for the mean values without four-phonon scattering and with one isotope of each element, but is held at 0.46 W/(m K).", "By the fitted force constants, the lowest optical mode at Γ is 62 cm⁻¹, with 54% of its kinetic energy on F (41% on F1 and 10% on F3) and 43% on Sn; and the lowest mode of the waves that double the cell, at q = (1/2, 1/2, 0), is 26 cm⁻¹, with 58% of its kinetic energy on Sn, 29% on F (13% on F2 and 10% on F3) and 13% on Ca. Under 40 cm⁻¹ the fit can be off by tens of cm⁻¹, and can hide a weak instability. A mode can be low because its atoms are heavy, so these shares needn't show which atom is held most loosely.", "At 300 K its phonons are strongly damped. Heat then also shifts their frequencies, which is left out, and can change the value by a third or more.", "A separate calculation of its harmonic spectrum, by frozen waves, found no imaginary mode at its own wavevectors.", "The remaining notes are on the crystal's structure and ground state.", "The crystal's relaxation moved far from the starting structure.", "The crystal lies 47 meV per atom above another structure of this formula, a measured one (COD 1526708) in space group P-1."]}, "run_times": {"this_property": ["Drawing of randomly displaced supercells: 2 s on 4 vCPUs (AMD EPYC).", "r²SCAN single point, 72 runs: from 5 s (90 atoms, 2 k-points) to 42 s (90 atoms, 4 k-points) on 16 vCPUs, summing to 14 min.", "r²SCAN single point, 10 runs (54 atoms, 4 k-points): 18 to 35 s each on 4 vCPUs (Intel Xeon), summing to 4.7 min.", "r²SCAN DFPT permittivity and Born charges with their ground state (18 atoms, 36 k-points, further k-points of its own for the field's response): 11 s on 16 vCPUs (AMD EPYC).", "phono3py and FourPhonon, phonon Boltzmann transport with three-phonon scattering and randomly sampled four-phonon processes, after a fit of force constants to given forces (18 atoms, 450 three-phonon q-points): 8.8 min on 16 vCPUs (AMD EPYC).", "Together these used 6.5 vCPU-hours."]}}